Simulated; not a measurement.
{"formula": "Cs8HI4Br3", "space_group": "R-3m", "property": "electric field gradients and quadrupole couplings", "method": {"name": "r²SCAN+rVV10", "program": "dft", "known_error": "In our tests on 74 crystals, 83 quadrupole couplings of various elements lay typically 10% from the measured ones, and within 25% four times in five, though small ones can be far off."}, "notes": ["The gradients are for atoms at rest. Vzz is the tensor's principal value of largest size. A coupling is the size of eQVzz/h, for the isotope's tabulated quadrupole moment Q (Stone, IAEA, INDC(NDS)-0833, 2021). A site's number counts its element's sites in the structure's order.", "Spin–orbit coupling is left out, which can move the gradients at and beside I. In our tests it moved some heavy elements' by next to nothing, and Bi's in Bi₂Se₃ by over half.", "Our tests had no ²H.", "The remaining notes are on the crystal's structure and ground state.", "The gap in r²SCAN+rVV10 is typically 20 to 30% too narrow, by our tests."], "structure": {"cell": {"a": 10.413, "c": 25.588}, "sites": [["Cs", "6c", 0, 0, 0.2562], ["Cs", "18h", 0.1609, 0.8391, 0.0745], ["H", "3a", 0, 0, 0], ["I", "3b", 0, 0, 0.5], ["I", "9d", 0.5, 0, 0.5], ["Br", "9e", 0.5, 0, 0]], "relaxed_in": "r²SCAN+rVV10", "starting_structure": "a calculated one from the Alexandria database"}, "values": {"sites": {"Cs1": {"Vzz_1e21_V_per_m2": 0.062, "asymmetry": 0.0, "isotope": "133Cs", "quadrupole_coupling_size_MHz": 0.0051, "highest_NQR_line_MHz": 0.0011}, "Cs2": {"Vzz_1e21_V_per_m2": 1.37, "asymmetry": 0.02, "isotope": "133Cs", "quadrupole_coupling_size_MHz": 0.113, "highest_NQR_line_MHz": 0.024}, "H": {"Vzz_1e21_V_per_m2": -0.006, "asymmetry": 0.0, "isotope": "2H", "quadrupole_coupling_size_MHz": 0.0004, "highest_NQR_line_MHz": 0.0003}, "I1": {"Vzz_1e21_V_per_m2": 1.95, "asymmetry": 0.0, "isotope": "127I", "quadrupole_coupling_size_MHz": 32.4, "highest_NQR_line_MHz": 9.73}, "I2": {"Vzz_1e21_V_per_m2": 2.37, "asymmetry": 0.5, "isotope": "127I", "quadrupole_coupling_size_MHz": 39.4, "highest_NQR_line_MHz": 11.3}, "Br": {"Vzz_1e21_V_per_m2": -1.12, "asymmetry": 0.67, "Vzz_axis": "at 65° to its shortest bond (to Cs)", "isotope": "79Br", "quadrupole_coupling_size_MHz": 8.36, "highest_NQR_line_MHz": 4.48}}}, "ground_state": {"method": "r²SCAN+rVV10", "program": "dft", "energy_above_hull_meV_per_atom": 55, "magnetic_order": "none"}, "notes_on_the_results": {"notes": ["By Löwdin's projections, Br's p orbital along the axis of Vzz holds 1.83 electrons, and the two across it 1.81 each on average. These counts move charge from anions to cations, so they compare only between sites with like neighbours, and to about 0.03 electron. In our tests an imbalance of under 0.2 electron followed the gradient poorly."]}, "run_times": {"this_property": ["r²SCAN+rVV10 single point with electric field gradients (16 atoms, 4×4×4 k-mesh): 17 s on 16 vCPUs (Intel Xeon).", "r²SCAN+rVV10 single point (16 atoms, 4×4×4 k-mesh): 25 s on 16 vCPUs (Intel Xeon).", "Together these used 11 vCPU-minutes."]}}